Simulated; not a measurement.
{"formula": "Sc11Co4Al9", "space_group": "Cmmm", "property": "electric field gradients and quadrupole couplings", "method": {"name": "r²SCAN", "program": "dft", "known_error": "In our tests on 74 crystals, none a known magnet or with a U, 83 quadrupole couplings lay typically 10% from the measured ones, but small ones can be far off, and in four salts with nearly degenerate d orbitals Fe's Mössbauer splittings were mostly 1.6 to 3 times too large."}, "notes": ["The gradients are for atoms at rest. Vzz is the tensor's principal value of largest size. A coupling is the size of eQVzz/h, for the isotope's tabulated quadrupole moment Q (Stone, IAEA, INDC(NDS)-0833, 2021). A site's number counts its element's sites in the structure's order.", "The gradients are those of the magnetic state, whose order, uneven filling of the orbitals or slight distortion can give a site a gradient or an asymmetry that the structure's symmetry forbids. Where it makes a site's atoms differ, the largest is given. An NQR line leaves out the hyperfine field of that order, which would split it.", "The remaining notes are on the crystal's structure and ground state.", "r²SCAN can give a metal moments that are too large, or that the real one lacks, and can choose the wrong order."], "caution": "Some of these results are doubtful; see the notes after them.", "values": {"sites": {"Sc1": {"Vzz_1e21_V_per_m2": -2.08, "asymmetry": 0.89, "isotope": "45Sc", "quadrupole_coupling_size_MHz": 11.0, "highest_NQR_line_MHz": 2.17}, "Sc2": {"Vzz_1e21_V_per_m2": 3.63, "asymmetry": 0.22, "isotope": "45Sc", "quadrupole_coupling_size_MHz": 19.3, "highest_NQR_line_MHz": 4.12}, "Sc3": {"Vzz_1e21_V_per_m2": 0.62, "asymmetry": 0.2, "isotope": "45Sc", "quadrupole_coupling_size_MHz": 3.29, "highest_NQR_line_MHz": 0.702}, "Sc4": {"Vzz_1e21_V_per_m2": 3.9, "asymmetry": 0.14, "isotope": "45Sc", "quadrupole_coupling_size_MHz": 20.7, "highest_NQR_line_MHz": 4.43}, "Sc5": {"Vzz_1e21_V_per_m2": 2.03, "asymmetry": 0.44, "isotope": "45Sc", "quadrupole_coupling_size_MHz": 10.8, "highest_NQR_line_MHz": 2.27}, "Co": {"Vzz_1e21_V_per_m2": 8.03, "asymmetry": 0.64, "isotope": "59Co", "quadrupole_coupling_size_MHz": 81.6, "highest_NQR_line_MHz": 16.7}, "Al1": {"Vzz_1e21_V_per_m2": 2.26, "asymmetry": 0.01, "Vzz_axis": "along c (towards a neighbouring Al)", "isotope": "27Al", "quadrupole_coupling_size_MHz": 8.02, "highest_NQR_line_MHz": 2.41}, "Al2": {"Vzz_1e21_V_per_m2": 1.75, "asymmetry": 0.96, "Vzz_axis": "along c", "isotope": "27Al", "quadrupole_coupling_size_MHz": 6.21, "highest_NQR_line_MHz": 1.65}, "Al3": {"Vzz_1e21_V_per_m2": -2.01, "asymmetry": 0.64, "Vzz_axis": "at 13° to its shortest bond (to Co)", "isotope": "27Al", "quadrupole_coupling_size_MHz": 7.12, "highest_NQR_line_MHz": 2.0}}}, "structure": {"cell": {"a": 13.31, "b": 19.932, "c": 3.24}, "sites": [["Sc", "2a", 0, 0, 0], ["Sc", "4g", 0.3092, 0, 0], ["Sc", "4i", 0, 0.1611, 0], ["Sc", "4i", 0, 0.3742, 0], ["Sc", "8p", 0.242, 0.171, 0], ["Co", "8q", 0.1553, 0.3983, 0.5], ["Al", "2c", 0.5, 0, 0.5], ["Al", "8q", 0.1024, 0.267, 0.5], ["Al", "8q", 0.1497, 0.0697, 0.5]], "relaxed_in": "r²SCAN", "starting_structure": "a calculated one from the Alexandria database"}, "ground_state": {"method": "r²SCAN", "program": "dft", "energy_above_hull_meV_per_atom": 0, "magnetic_order": "antiferromagnetic", "kind_of_order_is_decided_in_this_method": false}, "notes_on_the_results": {"notes": ["By Löwdin's projections, Al1's p orbital along the axis of Vzz holds 0.75 electrons, and the two across it 0.99 each on average; Al2's p orbital along the axis of Vzz holds 0.79 electrons, and the two across it 0.91 each on average; Al3's p orbital along the axis of Vzz holds 0.95 electrons, and the two across it 0.82 each on average. These counts move charge from anions to cations, so they compare only between sites with like neighbours, and to about 0.03 electron. In our tests such counts followed large changes of a gradient, but not always those of about 10%.", "At Sc1, Sc2, Sc3, Sc4, Sc5 and Co, a coarser mesh of k-points may change the gradient by up to a quarter, or by 0.04 × 10²¹ V/m² where it is small.", "Where the asymmetry is near 1, Vzz's sign and axis say little.", "The remaining notes are on the crystal's structure and ground state.", "The magnetic order is undecided, since the lowest states are too close to rank with confidence."]}, "run_times": {"this_property": ["r²SCAN single point with electric field gradients, 2 runs (24 atoms, spin-polarised): 1.9 min (216 k-points) and 4.4 min (480 k-points) on 16 vCPUs (AMD EPYC).", "r²SCAN single point (24 atoms, 216 k-points, spin-polarised): 2.8 min on 16 vCPUs (AMD EPYC).", "Together these used 2.4 vCPU-hours."]}}